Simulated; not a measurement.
{"formula": "RbHgF3", "space_group": "Pm-3m", "property": "barrier to an ion's migration", "of": {"ion": "F", "charge": -1, "mechanism": "interstitial", "path": "the easiest"}, "method": {"name": "r²SCAN in a supercell, on paths from nudged elastic bands in the learned potential PET-MAD", "program": "The DFT code, with UPET 0.3.1 and ASE 3.30 for the paths", "known_error": "For insulators' own interstitials we have compared only four barriers with measurements, and plain r²SCAN was 0.2 to 0.4 eV too low for F in three fluorites, and 0.06 for Ag in AgBr."}, "notes": ["The barrier is the least energy, above the lowest form of one isolated interstitial, at which the hops that were found join into an endless path. The energy to make the interstitial, its binding to other defects, and zero-point motion are left out.", "The supercell has 80 atoms and repeats every 12.8 Å, with the crystal's lattice held. The interstitial is made by adding F⁻, against a uniform background charge, so no polaron goes with it.", "The potential's own figures, the hops' lengths and the size corrections come from structures that the learned potential PET-MAD relaxed and DFT didn't. The potential was trained on r²SCAN, and has no notion of charge.", "Each energy has its own size correction, for the strain between the defect and its periodic copies, which the potential finds in a cell of 320 atoms.", "The search follows a limited number of forms and hops, and can miss a lower path.", "Fixed settings of the search for hops, unless a run says otherwise: BFGS relaxes the defect's forms to 0.015 eV/Å or for 150 steps, whichever comes first. Each hop is first relaxed halfway along, in up to 5 of the roomiest ways past the atoms in between. Only hops that may bear on a barrier, and a few more, get a band, by one of those ways. Another way gets one only if its middle lies below that band's top, so a lower way can be missed. A band starts with 5 to 9 images between its ends, and has springs of 1 eV/Å² and the improved tangent. FIRE moves it to 0.3 eV/Å or for 25 steps, and then, with its top image climbing and looser limits for the others, to 0.04 eV/Å or for 80 steps. A band that passes a resting place is split there. A top image that hasn't settled is then moved on its own, by BFGS. A hop is given up if its ends relax to other places, if over 0.12 eV/Å is left on its top image, or if an atom jumps over 2.2 Å between images. In a larger cell BFGS relaxes each form and saddle to 0.01 eV/Å or for 110 steps, with a saddle kept from moving along its unstable mode, or along its band if none is found. It counts as lost there if its fastest atom's distance to one of its 4 nearest neighbours changes by over 0.3 Å. Any band still running 120 minutes into the search is stopped, and so is any relaxation at 180 minutes.", "Fixed settings of the denser bands in PET-MAD: up to 12 hops that still have no saddle, and may decide the easiest path or the barrier that was asked for, get such bands from two starts, and keep the lower. Those have 7 to 35 images between their ends, whatever number the run has set, and springs of 5 eV/Å². FIRE moves them whole for up to 250 steps, and only then do their top images climb, by BFGS. They are given up 220 minutes into the search, and in this potential the search's other two limits on time are 180 minutes longer than usual.", "Fixed settings of DFT's correction of a hop: it takes up to 10 quasi-Newton steps, which start from the potential's force constants and move no atom over 0.2 Å. They end once the next is predicted to change the energy by under 0.02 eV, or 0.06 after the last that is allowed, and that change is added. A saddle whose first forces reach 0.15 eV/Å (rms) is also tested by a step off it, if any step is left.", "The values leave out spin–orbit coupling.", "The remaining notes are on the crystal's structure and ground state.", "A real form can lie above another if it is made at high pressure or temperature. DFT can also misrank two forms, as r²SCAN puts rutile above anatase, and hcp Co above bcc.", "The gap of a halide in r²SCAN is typically 25 to 35% too narrow, by our tests.", "With spin–orbit coupling a gap in r²SCAN is usually too narrow, so it needn't be nearer the real one than the gap without."], "caution": "Some of these results are doubtful; see the notes after them.", "values": {"barrier_eV": 0.08, "path_crosses_the_crystal": "in the bc plane", "hops_calculated_in_DFT": [{"between": "two like forms of the interstitial", "atoms_move_by_Å": [1.34, 1.14, 1.14], "saddle_above_the_lowest_form_eV": 0.08}], "neighbours_of_the_ion_that_moves_farthest": {"at_the_limiting_saddle": "1 Hg at 2.27 Å and 2 Rb at 2.67 Å", "nearest_other_atom_there": "F at 2.72 Å", "nearest_Hg_there_had_they_not_moved": "2.51 Å"}, "size_correction_in_the_barrier_eV": -0.02, "by_the_learned_potential_alone": {"barrier_eV": 0.09, "energies_along_the_limiting_hop_without_size_correction_eV": [0.01, 0.03, 0.07, 0.11, 0.11, 0.06, 0.02], "limiting_hop_bows_by_Å": 0.0}}, "structure": {"cell": {"a": 4.539}, "sites": [["Rb", "1a", 0, 0, 0], ["Hg", "1b", 0.5, 0.5, 0.5], ["F", "3c", 0, 0.5, 0.5]], "relaxed_in": "r²SCAN", "starting_structure": "a measured one from the Crystallography Open Database"}, "ground_state": {"method": "r²SCAN", "program": "dft", "energy_above_hull_meV_per_atom": 11, "magnetic_order": "none"}, "notes_on_the_results": {"notes": ["In PET-MAD the perfect supercell is slightly unstable: relaxed from small random shifts, its atoms end up to 0.37 Å from their sites, and its energy falls by 7.1 meV per atom, or 0.57 eV in all. The hops are those of the distorted supercell, with one of each kind standing for the rest.", "As the potential relaxes it, without DFT, the interstitial is a pair of F atoms 2.45 Å apart, in place of one on a site of F.", "On the potential's interstitial and saddle, r²SCAN found forces of 0.05 eV/Å (rms). Relaxing them in r²SCAN moved atoms by up to 0.14 Å. That took 1 step for the interstitial and 1 step for the saddle.", "Of 5 candidate hops, the potential has a finished band for 2. The search dropped 3 of the 5 beforehand, for lying over about 5 eV halfway or for sliding to another resting place. With no correction for the cell's size, it has the limiting hop's top at 0.11 eV. The lowest hop that this calculation left to the potential is one in which the interstitial only turns in place, 2 atoms moving by 1.88 and 1.61 Å, with its top at 0.31 eV.", "Joining hops into one network in all three directions takes 0.25 eV, by a calculation that rests partly on structures which only the potential relaxed.", "In the supercell the potential has 0.11 eV for the saddle that limits its own easiest path, and on the same structures, with no atom moved, a second potential, PET-OMat, has 0.11 eV.", "The remaining notes are on the crystal's structure and ground state.", "The crystal lies 11 meV per atom above another structure of this formula, one built by analogy with a form of KCdF₃, in space group Pnma."]}, "run_times": {"this_property": ["The learned potential PET-MAD, relaxations and nudged elastic bands for an interstitial's hops, then single points of the smaller cell in PET-OMat (81 atoms, at least 2 paths, minima and saddles relaxed again with 321 atoms): 3.2 min on 16 vCPUs (AMD EPYC).", "The learned potential PET-MAD, finite-difference Hessian to precondition DFT's steps, 2 runs (81 atoms): 1.8 to 1.9 min each on 4 vCPUs (AMD EPYC).", "r²SCAN single point, 4 runs (81 atoms, 1 k-point, charged cell): 32 to 33 s each on 4 vCPUs (AMD EPYC), summing to 2.2 min.", "Together these used 75 vCPU-minutes."]}}